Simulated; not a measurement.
{"formula": "Mg2IrSi", "space_group": "P6_3/mmc", "property": "plasma frequency and Fermi velocity", "method": {"name": "r²SCAN", "program": "The DFT code and BoltzTraP2 26.3.1", "known_error": "In our tests on 28 metals, its plasma frequencies missed the measured ones by 13% in the median and were mostly too high, most of all in the magnets Fe and FeSn, at 1.7 and 2.6 times the measured."}, "notes": ["BoltzTraP2 interpolated the bands from 768 irreducible k-points. The sums over the Fermi surface are at 300 K, without spin–orbit coupling. The plasma frequency is Drude's, unscreened. All electrons are taken to have one mean free path λ, which isn't calculated. Correlations that make electrons heavier are left out."], "structure": {"cell": {"a": 4.167, "c": 8.835}, "sites": [["Mg", "4f", "1/3", "2/3", 0.584], ["Ir", "2c", "1/3", "2/3", 0.25], ["Si", "2b", 0, 0, 0.25]], "relaxed_in": "r²SCAN", "starting_structure": "a calculated one from the Open Quantum Materials Database"}, "values": {"plasma_frequency_eV": 5.19, "rms_fermi_velocity_1e5_m_per_s": 10.1, "resistivity_times_mean_free_path_1e-16_ohm_m2": 19.0, "lowest_plasma_frequency_eV": 0.97, "highest_plasma_frequency_eV": 6.32, "resistivity_times_mean_free_path_along_best_axis_1e-16_ohm_m2": 12.9, "resistivity_times_mean_free_path_along_worst_axis_1e-16_ohm_m2": 438}, "ground_state": {"method": "r²SCAN", "program": "dft", "energy_above_hull_meV_per_atom": 0, "magnetic_order": "none"}, "notes_on_the_results": {"notes": ["The plasma frequency is 6.32 eV in the ab plane and 0.97 along c, with a root mean square of 5.19. On their own k-mesh, these sums have 0.17 states per eV and atom at the Fermi level.", "The resistivity times λ is 12.9 × 10⁻¹⁶ Ω m² in the ab plane and 438 along c, with a harmonic mean of 19.0."]}, "run_times": {"this_property": ["r²SCAN single point with band energies, 2 runs (8 atoms, 500 k-points): 11 s (bands at 64 k-points) and 24 s (bands at 150 k-points) on 4 vCPUs (AMD EPYC).", "r²SCAN single point with band energies, 5 runs (8 atoms, 500 k-points): from 8 s (bands at 312 k-points) to 22 s (bands at 320 k-points) on 16 vCPUs (AMD EPYC), summing to 66 s.", "BoltzTraP2, band interpolation and Boltzmann transport, 4 runs (8 atoms, 4 bands): from 11 s (64 irreducible k-points) to 13 s (312 irreducible k-points) on 4 vCPUs (AMD EPYC), summing to 47 s.", "Together these used 23 vCPU-minutes."]}}